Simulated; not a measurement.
{"series": "The size of Ta on a site in metals", "what_changes": "the host", "about": "These values are gathered from the members' own records, and the series may have further members that aren't given here. A pair of members is compared in the methods that have both. The methods disagree on it if two put it in opposite orders, each by more than any stated margin, and it's otherwise too close to tell if one is within that margin. Signs are counted likewise. A percentage is null where the mean size is within the margin. Agreement between methods doesn't show that they're right.", "quantities": [{"quantity": "the relaxation volume, in Å³", "methods_and_checks": ["Plane-wave PAW DFT, from supercells' stresses, with each method on its own lattice. On about 4×4×4 k-points the main method (PBEsol, or RPBE in Fe, Co and Ni) missed 63 measured volumes of solutes and vacancies in elemental metals by just over 25% of their mean size on average, with every clear sign right, which narrowly fails a mark that was set beforehand. It was worst in iron and for both vacancies that were checked, whose contractions came out about twice the measured ones. No compound was checked. The series' departures from straight lines depend on the k-mesh, and are unsure."], "members": [{"member": "bcc Fe", "RPBE": 8.1, "PBEsol": 7.4}, {"member": "bcc Mo", "PBEsol": 2.0, "r²SCAN": 2.0, "RPBE": 2.2}, {"member": "bcc Nb", "PBEsol": 0.2, "r²SCAN": 0.0, "RPBE": 0.2}, {"member": "bcc W", "PBEsol": 1.6, "r²SCAN": 1.6, "RPBE": 1.7}, {"member": "fcc Ag", "note": "In this host even 6×6×6 k-points leave a solute's relaxation volume somewhat uncertain."}, {"member": "fcc Al", "PBEsol": -0.2, "r²SCAN": 1.6, "RPBE": 0.0}, {"member": "fcc Au", "PBEsol": 0.6, "RPBE": -0.4}, {"member": "fcc Co", "RPBE": 6.0, "PBEsol": 5.1}, {"member": "fcc Cu", "PBEsol": 7.7, "r²SCAN": 7.9, "RPBE": 7.5}, {"member": "fcc Ir", "PBEsol": 2.7, "r²SCAN": 2.9, "RPBE": 3.0}, {"member": "fcc Ni", "RPBE": 6.4, "PBEsol": 6.3}, {"member": "fcc Pt", "PBEsol": 1.6, "RPBE": 1.5}, {"member": "fcc Rh", "PBEsol": 3.5, "r²SCAN": 3.6, "RPBE": 3.6}, {"member": "hcp Co", "RPBE": 6.0, "PBEsol": 5.6}, {"member": "hcp Ru", "PBEsol": 4.0, "r²SCAN": 4.1, "RPBE": 4.3}, {"member": "hcp Ti", "PBEsol": 1.3, "r²SCAN": 1.1}]}]}